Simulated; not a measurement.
{"formula": "Ca4SnS5", "space_group": "I4", "property": "lattice thermal conductivity", "of": {"temperature_K": 600}, "method": {"name": "the phonons' Boltzmann equation with three-phonon, four-phonon and isotope scattering, and wave-like tunnelling between branches, on forces from r²SCAN", "program": "The DFT code, phono3py 4.13 and FourPhonon 1.3, with our own scripts for the force constants", "known_error": "In our test of r²SCAN near 300 K on 7 crystals with such strongly damped phonons, it was typically a factor of 1.4 from the measured value, and mostly too low."}, "notes": ["The crystal is taken as perfectly ordered, and any mixing of its elements on one kind of site, as in a solid solution, would usually lower the conductivity, and greatly if their masses differ widely.", "The conductivity is a mean over directions, for the perfect lattice as it is at 0 K, whether or not that survives to this temperature.", "The force constants were fitted to the forces in 142 randomly displaced supercells, with Born charges found by perturbation theory with r²SCAN.", "The strongest bonds set the cubic forces' share, which says little of a loosely held atom.", "The carriers' medians are weighted by the heat that each mode carries, and that of the free path needn't be the product of the other two. These medians follow whichever modes still carry the heat, so more scattering can raise them.", "Branches are counted from the lowest at each wavevector.", "The phonons' mesh has 882 wavevectors, and a listed mode's share of the heat is that of all its equivalent wavevectors together. The modes nearest Γ also stand for the longer waves that the mesh misses, so their shares, and those of the lowest frequencies, depend on the mesh. The four-phonon rates are sampled at random, so the lifetime and share of a mode that is scattered mostly that way can be far off.", "Tunnelling between branches is in the conductivity, and is left out of the shares of the heat and of the medians.", "An element's sites are numbered in the order in which the structure lists them.", "Wavevectors q are in the reciprocal axes of the conventional cell.", "The values leave out spin–orbit coupling.", "The remaining notes are on the crystal's structure and ground state.", "The gap in r²SCAN is typically 20 to 30% too narrow, by our tests."], "caution": "Some of these results are doubtful; see the notes after them.", "structure": {"cell": {"a": 9.07, "c": 5.732}, "sites": [["Ca", "8c", 0.1027, 0.3002, 0], ["Sn", "2a", 0, 0, 0.4941], ["S", "2a", 0, 0, 0.0238], ["S", "8c", 0.1028, 0.3054, 0.4988]], "relaxed_in": "r²SCAN", "starting_structure": "a calculated one from the Alexandria database"}, "values": {"conductivity_W_per_m_K": 2.4, "conductivity_by_axis_W_per_m_K": {"a": 2.2, "b": 2.2, "c": 2.7}, "isotopically_pure_conductivity_W_per_m_K": 2.4, "conductivity_in_100_nm_grains_W_per_m_K": 1.9, "conductivity_by_axis_within_one_100_nm_grain_W_per_m_K": {"a": 1.8, "b": 1.8, "c": 2.2}, "frequency_below_which_heat_is_carried_in_100_nm_grains_cm-1": {"50%": 111, "90%": 230}, "percent_of_heat_by_the_lowest_three_branches_in_100_nm_grains": 42, "lattice_thermal_diffusivity_mm2_per_s": 1.4, "isochoric_heat_capacity_MJ_per_m3_K": 1.73, "heat_carriers": {"median_free_path_nm": 6.4, "median_speed_km_per_s": 2.7, "median_lifetime_ps": 2.5, "percent_of_heat_capacity_that_carries_half_the_heat": 1.6}, "frequency_below_which_heat_is_carried_cm-1": {"50%": 61, "90%": 205}, "percent_of_heat_by_frequency_cm-1": {"0 to 50": 43, "50 to 100": 14, "100 to 150": 20, "150 to 200": 12, "200 to 250": 5, "250 to 300": 6}, "percent_of_heat_by_branch": {"1": 32, "2": 14, "3": 9, "4": 4, "5": 4, "6": 5, "7 to 30": 34}, "modes_that_carry_the_most_heat": [{"branch": 1, "at": "q = (1/7, 0, 0)", "equivalent_wavevectors": 4, "frequency_cm-1": 16, "speed_km_per_s": 3.0, "lifetime_ps": 92, "percent_of_heat": 6.1}, {"branch": 1, "at": "q = (0, 0, 1/9)", "equivalent_wavevectors": 2, "frequency_cm-1": 19, "speed_km_per_s": 3.1, "lifetime_ps": 92, "percent_of_heat": 4.2}, {"branch": 1, "at": "q = (1/7, 1/7, 0)", "equivalent_wavevectors": 4, "frequency_cm-1": 22, "speed_km_per_s": 2.9, "lifetime_ps": 51, "percent_of_heat": 3.0}, {"branch": 2, "at": "q = (0, 0, 1/9)", "equivalent_wavevectors": 2, "frequency_cm-1": 19, "speed_km_per_s": 2.8, "lifetime_ps": 75, "percent_of_heat": 2.9}, {"branch": 1, "at": "q = (1/7, 0, 1/9)", "equivalent_wavevectors": 8, "frequency_cm-1": 26, "speed_km_per_s": 3.3, "lifetime_ps": 17, "percent_of_heat": 2.8}, {"branch": 3, "at": "q = (1/7, 0, 1/9)", "equivalent_wavevectors": 8, "frequency_cm-1": 47, "speed_km_per_s": 5.3, "lifetime_ps": 5.3, "percent_of_heat": 2.2}, {"branch": 2, "at": "q = (1/7, 0, 0)", "equivalent_wavevectors": 4, "frequency_cm-1": 18, "speed_km_per_s": 3.9, "lifetime_ps": 19, "percent_of_heat": 2.2}, {"branch": 1, "at": "q = (2/7, 0, 0)", "equivalent_wavevectors": 4, "frequency_cm-1": 31, "speed_km_per_s": 2.8, "lifetime_ps": 31, "percent_of_heat": 1.4}], "heat_capacity_weighted_anharmonic_linewidth_percent_of_frequency": 4.9, "that_linewidth_without_four_phonon_scattering_percent": 2.9, "cubic_forces_at_classical_thermal_displacements_percent_of_harmonic": 27, "four_phonon_percent_of_heat_carrying_phonons_scattering": 20, "tunnelling_percent_of_conductivity": 24}, "ground_state": {"method": "r²SCAN", "program": "dft", "energy_above_hull_meV_per_atom": 32, "magnetic_order": "none"}, "notes_on_the_results": {"notes": ["The conductivity would be 25% higher without four-phonon scattering, and unchanged in the relaxation-time approximation.", "Our own correction for the longest sound waves, which phono3py's mesh samples poorly, gives 9% of the conductivity.", "The grains' walls are taken to scatter every phonon. The conductivity in grains includes 0.57 W/(m K) of tunnelling, which was calculated again with the walls' scattering added to the modes' widths. The values by axis within one grain include tunnelling.", "Tunnelling isn't calculated again for the mean values without four-phonon scattering and with one isotope of each element, but is held at 0.57 W/(m K).", "By the fitted force constants, the lowest optical mode at Γ is 85 cm⁻¹, moving the atoms mostly perpendicular to c, with 66% of its kinetic energy on Sn, 18% on S (17% on S2) and 16% on Ca; and the lowest mode of the waves that double the cell, at q = (1/2, 1/2, 0), is 61 cm⁻¹, moving the atoms mostly along c, with 63% of its kinetic energy on Sn and 30% on S (25% on S1). A mode can be low because its atoms are heavy, so these shares needn't show which atom is held most loosely.", "At 600 K its phonons are strongly damped. Heat then also shifts their frequencies, which is left out, and can change the value by a third or more.", "A separate calculation of its harmonic spectrum, by frozen waves, found no imaginary mode at its own wavevectors."]}, "run_times": {"this_property": ["Drawing of randomly displaced supercells: 2 s on 4 vCPUs (AMD EPYC).", "r²SCAN single point, 110 runs: from 6 s (50 atoms, 6 k-points) to 46 s (50 atoms, 3×3×3 k-mesh) on 16 vCPUs, summing to 28 min.", "r²SCAN single point, 36 runs: from 18 s (30 atoms, 2×2×2 k-mesh) to 60 s (30 atoms, 12 k-points) on 4 vCPUs (Intel Xeon), summing to 20 min.", "r²SCAN DFPT permittivity and Born charges with their ground state (10 atoms, 81 k-points, 192-point k-mesh for the density and further k-points of its own for the field's response): 63 s on 16 vCPUs (Intel Xeon).", "phono3py and FourPhonon, phonon Boltzmann transport with three-phonon scattering and randomly sampled four-phonon processes, after a fit of force constants to given forces (10 atoms, 882 three-phonon q-points): 2.8 min on 16 vCPUs (AMD EPYC).", "Together these used 9.9 vCPU-hours."]}}